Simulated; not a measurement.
{"formula": "Ca3MgNi14", "space_group": "R3m", "property": "magnetic ground state among collinear orders", "method": {"name": "r²SCAN", "program": "dft", "known_error": "On metals of V to Ni other than oxides and halides in our tests, it told rightly whether a magnet has a net moment or is an antiferromagnet in 82 of 96, made strong magnets' net moments 14% too large on average, and gave moments to 13 of 22 that have no magnetic order. Its competing phases and elements may have used any of our builds. Put on one zero, their energies agreed within 0.13 meV per atom in nine of ten, but about one magnetic run in fifty ended in another state."}, "notes": ["The moments are spins alone, and a site's is that within a sphere whose radius is about 0.4 of its atom's shortest bond.", "A label such as Ca1 counts that element's sites, in the structure's order.", "Moments that are too large can reverse the polarisation's sign, as they do in iron.", "In our tests r²SCAN made most magnetic metals' net moments too large, a few by over half. A weak moment can be several times too large, and even a large one may not be real."], "caution": "Some of these results are doubtful; see the notes after them.", "values": {"magnetic_order": "ferromagnetic", "kind_of_order_is_decided_in_this_method": true, "net_moment_μB_per_formula_unit": 6.28, "magnetisation_T": 0.3, "site_moments_μB": {"Ca1": -0.05, "Ca2": -0.05, "Ca3": -0.04, "Ni1": 0.55, "Ni2": 0.61, "Ni3": 0.44, "Ni4": 0.58, "Ni5": 0.51, "Ni6": 0.51, "Ni7": 0.61, "Ni8": 0.48}, "spin_polarisation_at_fermi_level_percent": -55, "list_of_orders": [{"order": "parallel spins", "energy_meV_per_magnetic_atom": 0}, {"order": "spins opposed in none of the Ni1–Ni6 pairs at 2.39 Å, none of the Ni1–Ni7 pairs at 2.42 Å and all of the Ni6–Ni8 pairs at 4.23 Å (0.5 μB on only 93% of the Ni)", "energy_meV_per_magnetic_atom": 3.6}, {"order": "spins opposed in none of the Ni1–Ni6 pairs at 2.39 Å, all of the Ni1–Ni7 pairs at 2.42 Å and all of the Ni6–Ni8 pairs at 4.23 Å (0.2 to 0.6 μB on only 93% of the Ni)", "energy_meV_per_magnetic_atom": 13.6}]}, "structure": {"cell": {"a": 4.893, "c": 35.291}, "sites": [["Ca", "3a", 0, 0, 0], ["Ca", "3a", 0, 0, 0.0983], ["Ca", "3a", 0, 0, 0.2034], ["Mg", "3a", 0, 0, 0.2978], ["Ni", "3a", 0, 0, 0.4279], ["Ni", "3a", 0, 0, 0.5384], ["Ni", "3a", 0, 0, 0.6495], ["Ni", "3a", 0, 0, 0.761], ["Ni", "3a", 0, 0, 0.8723], ["Ni", "9b", 0.166, 0.834, 0.3732], ["Ni", "9b", 0.1669, 0.8331, 0.4834], ["Ni", "9b", 0.1665, 0.8335, 0.5936]], "relaxed_in": "r²SCAN", "starting_structure": "a calculated one from the Materials Project"}, "ground_state": {"method": "r²SCAN", "program": "dft", "energy_above_hull_meV_per_atom": 0}, "notes_on_the_results": {"notes": ["By their coarse meshes of k-points, the list's energies can be several meV off.", "The polarisation is averaged over about 0.1 eV, and is negative since it favours the minority spin.", "This is the lowest state found from 51 collinear starts. The list's distances and energies, per Ni, are from rougher runs with fewer k-points, on the structure relaxed from parallel spins. With the full k-points, and relaxed only where that promised a gain, the best other state lies 4.3 meV per Ni higher. The list leaves out further states, from +26 up."]}}